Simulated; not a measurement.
{"material": "amorphous Y₇₉Al₂₁ oxynitride with 7% N", "nominal_atomic_percent": {"Al": 8.57, "N": 4.14, "O": 55.03, "Y": 32.25}, "how_its_cells_were_made": "The learned potential PET-MAD-S 1.6 cooled 6 melts of about 98 atoms (starting temperature 3600 to 4100 K) at 78 to 91 K/ps, with its pressure corrected to DFT's, to 45% of their starting temperature, and then to 300 K in a few ps. VASP, in r²SCAN+rVV10 without spin, then relaxed each glass's atoms and volume at 0 K. Springs kept the hot anions from pairing. So fast a quench leaves more disorder than a real glass has, and the composition may really crystallise or unmix.", "cell": "Number 4 of 6. One cell's values scatter about the glass's.", "atoms_in_the_cell": {"Al": 9, "N": 4, "O": 54, "Y": 31}, "structure": {"method": "A learned potential's quench, last relaxed in r²SCAN+rVV10 by our DFT code.", "cubic_cell_side_angstrom": 11.016, "positions_angstrom": {"Al": [[4.49, 3.26, 0.68], [0.88, 5.67, 5.58], [0.87, 8.31, 5.6], [6.82, 1.56, 8.19], [6.46, 10.62, 5.9], [2.69, 9.16, 10.18], [9.41, 8.99, 6.34], [8.81, 8.14, 0.4], [3.9, 6.44, 2.02]], "N": [[9.03, 7.47, 7.23], [10.44, 9.51, 4.97], [6.32, 1.2, 5.05], [4.42, 5.21, 3.26]], "O": [[10.43, 1.79, 4.97], [9.1, 0.05, 2.38], [9.57, 4.16, 9.76], [1.16, 0.88, 10.5], [10.78, 1.67, 7.93], [0.96, 9.32, 10.15], [3.35, 7.58, 9.88], [3.55, 0.46, 3.8], [7.2, 10.99, 7.54], [8.23, 5.1, 1.05], [7.73, 9.39, 5.68], [5.72, 0.32, 1.25], [6.28, 9.62, 10.28], [0.86, 1.79, 2.52], [7.94, 2.58, 7.32], [7.92, 3.74, 3.76], [10.57, 4.46, 2.76], [3.23, 10.07, 8.72], [6.12, 3.23, 1.37], [7.63, 8.81, 1.44], [3.56, 2.68, 2.06], [0.22, 6.86, 4.46], [5.07, 1.59, 8.0], [7.81, 6.91, 3.85], [9.78, 10.08, 7.74], [1.9, 0.9, 6.29], [4.7, 7.37, 5.58], [2.17, 6.16, 1.53], [9.4, 1.85, 0.47], [3.93, 2.05, 10.54], [8.47, 7.18, 9.98], [1.14, 8.78, 7.33], [5.4, 6.75, 1.03], [1.93, 3.57, 8.45], [6.0, 7.75, 8.05], [1.81, 4.32, 4.91], [1.09, 4.07, 0.35], [9.19, 9.66, 10.48], [3.98, 5.73, 8.14], [1.2, 10.14, 2.11], [2.08, 6.75, 6.21], [3.56, 10.08, 0.36], [10.26, 7.7, 1.34], [2.0, 9.05, 4.51], [6.1, 9.61, 3.47], [10.55, 4.82, 6.34], [6.97, 1.44, 9.9], [7.61, 5.25, 6.14], [4.56, 3.44, 6.17], [6.69, 4.59, 9.12], [0.27, 6.26, 9.69], [3.6, 8.14, 2.46], [4.2, 4.65, 10.66], [4.82, 10.08, 6.26]], "Y": [[3.8, 5.35, 5.37], [0.21, 2.74, 9.9], [8.77, 5.33, 8.05], [6.76, 3.32, 5.62], [8.35, 9.21, 3.45], [10.77, 10.72, 0.64], [0.98, 0.1, 4.2], [2.58, 0.86, 1.29], [9.28, 5.42, 4.41], [7.75, 3.43, 10.72], [4.18, 3.57, 8.56], [5.41, 1.47, 2.97], [1.24, 8.0, 2.57], [5.57, 6.35, 9.78], [1.78, 4.01, 2.54], [7.74, 0.11, 0.51], [0.86, 2.9, 6.49], [5.41, 9.04, 1.34], [4.85, 0.22, 9.86], [7.64, 9.06, 8.71], [6.87, 7.25, 5.96], [10.63, 8.07, 8.92], [4.06, 1.17, 5.98], [10.29, 5.48, 0.59], [2.25, 5.58, 10.03], [6.61, 5.29, 2.45], [1.14, 10.84, 8.21], [3.69, 7.97, 7.53], [9.26, 0.9, 6.6], [9.71, 2.34, 2.81], [4.16, 9.18, 4.33]]}}, "density": {"method": "The volume that VASP's r²SCAN+rVV10 gave after the learned potential's quench.", "known_error": "It was 4% from the measured density (root mean square) in 45 oxide glasses and dense films.", "g_per_cm3": 4.87}, "thermal_conductivity": {"method": "Calculated by the harmonic theory of Allen and Feldman, in r²SCAN+rVV10 without spin, by our plane-wave PAW DFT code. That relaxed the cell's atoms again at its volume, to 0.003 eV/Å, and found its force constants by perturbation theory, at 500 eV and Γ. They were interpolated to 4×4×4 wavevectors, with the long-ranged forces of the Born charges. A mode's diffusivity sums its couplings to the others by the heat flux, and we gave that sum's delta function a Gaussian's standard deviation of 1.1 meV, which is four spacings of the lower half of the modes. The modes have Bose–Einstein statistics, and the structure is frozen at every temperature. Anharmonicity, the long free paths of sound waves, any electrons' heat and a film's interfaces are left out.", "known_error": "It usually reads low, and it failed its check on films. For about 55 bulk oxide glasses at room temperature, it gave a median 0.8 of the measured value, and 0.65 to 1.1 for eight in ten. About a quarter of those were measured as diffusivities, which we multiplied by our own heat capacities. For 19 oxide and nitride films the median was 0.8 too, but that range was 0.5 to 1.6, and it predicted the changes between one laboratory's films no better than assuming none. In–Zn and In–Ga–Zn oxides read 0.45 to 0.75, and no oxide of Hf or Zr could be checked. Other temperatures are nearly unchecked, and the cold values can be much lower still, as Si₃N₄'s was at 100 K.", "cautions": ["Some of these results are doubtful; see the notes after them."], "at_300_k_w_per_m_k": 0.943, "along_x_y_and_z_at_300_k_w_per_m_k": [0.975, 0.972, 0.881], "by_temperature_w_per_m_k": {"100 K": 0.493, "150 K": 0.679, "200 K": 0.804, "250 K": 0.887, "300 K": 0.943, "400 K": 1.01, "500 K": 1.05, "600 K": 1.07}, "notes_on_the_results": {"cautions": ["In this cell, some interpolated modes away from Γ are imaginary, and are left out."]}}, "dielectric_response": {"method": "Perturbation theory in r²SCAN+rVV10 by our DFT code, on a shifted 2×2×2 mesh, with the ions' part from the harmonic modes at Γ. One soft mode can dominate that part in a cell.", "known_error": "These weren't themselves checked against measurements. In 356 oxide cells both constants were a median 2% above those of a method in VASP, whose static constant erred by about 25% against measured oxides. That one was 1.6 to 1.8 times too high for five of nine films with much La or Zr, and only 0.4 to 0.6 of the four highest measured constants, those of Nb₂O₅, SrTa₂O₆, LaLuO₃ and a bismuth borate.", "electronic_dielectric_constant": 3.95, "static_dielectric_constant": 18.8, "mean_born_charges_e": {"Al": 2.57, "N": -2.71, "O": -2.35, "Y": 3.7}}, "run_times": ["r²SCAN+rVV10 relaxation, perturbation theory with a field and Allen–Feldman sums in our DFT code (98 atoms): 923 s on 16 vCPUs (AMD EPYC)."]}